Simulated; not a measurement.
{"formula": "CeAmIn6", "space_group": "P4/mmm", "property": "magnetic ground state among collinear orders", "method": {"name": "r²SCAN", "program": "dft", "known_error": "On compounds of Ce, Yb and the actinides in our tests, it told rightly whether a magnet has a net moment or is an antiferromagnet in 29 of 41, and gave moments to 30 of 43 that have no magnetic order."}, "notes": ["The moments are spins alone, and a site's is that within a sphere whose radius is about 0.4 of its atom's shortest bond.", "Nearly all the compounds of Am from which the hull is built are copies of like elements' compounds, so a missing competing phase is likelier than usual.", "r²SCAN leaves the 4f electron of trivalent Ce at the Fermi level, which can make an insulator a metal. A partly filled 4f shell has several states in r²SCAN, and a calculation can end in one that is up to 0.1 eV per atom above the lowest.", "A partly filled 5f shell has several states in r²SCAN, and a calculation can end in one that is up to 0.1 eV per atom above the lowest, with another gap and another ranking of the magnetic orders. In our tests, r²SCAN's volumes for metals with moments on americium ran from 4 to 15% too large. In our tests against measurement, r²SCAN bound trivalent americium too weakly, by about 0.8 eV for each Am atom, and tetravalent by 0.4. So it can make americium divalent where it really isn't.", "The moments on americium are the spins alone, without the orbital moment. In trivalent americium, the usual kind, the orbital moment cancels the spin, so americium may really have no moment.", "r²SCAN can give a metal moments that are too large, or that the real one lacks, and can choose the wrong order.", "The moment on Ce is the spin alone, without the orbital moment, which opposes the spin and is usually larger."], "caution": "Some of these results are doubtful; see the notes after them.", "structure": {"cell": {"a": 4.686, "c": 9.364}, "sites": [["Ce", "1a", 0, 0, 0], ["Am", "1b", 0, 0, 0.5], ["In", "1c", 0.5, 0.5, 0], ["In", "1d", 0.5, 0.5, 0.5], ["In", "4i", 0, 0.5, 0.2526]], "relaxed_in": "r²SCAN", "starting_structure": "a guess, made by putting other elements into another crystal's structure, with its cell estimated from like compounds, by learned potentials and a fit to DFT's volumes"}, "values": {"magnetic_order": "antiferromagnetic", "kind_of_order_is_decided_in_this_method": true, "net_moment_μB_per_formula_unit": 0.0, "site_moments_μB": {"Ce": [0.99, -0.99], "Am": [6.55, -6.55]}, "list_of_orders": [{"order": "the ground state's order (spins opposed in all of the Am–Am pairs at 4.70 Å and half of the Am–Ce pairs at 4.66 Å)", "energy_meV_per_magnetic_atom": -31}, {"order": "spins opposed in all of the Am–Am pairs at 4.70 Å and all of the Am–Ce pairs at 4.66 Å", "energy_meV_per_magnetic_atom": -24}, {"order": "spins opposed in half of the Am–Am pairs at 4.70 Å and all of the Am–Ce pairs at 4.66 Å", "energy_meV_per_magnetic_atom": -14.9}, {"order": "parallel spins", "energy_meV_per_magnetic_atom": 0}]}, "ground_state": {"method": "r²SCAN", "program": "dft", "energy_above_hull_meV_per_atom": 0}, "notes_on_the_results": {"notes": ["By their coarse meshes of k-points, the list's energies can be several meV off.", "Am spins are opposed in all of the Am–Am pairs at 4.69 Å and in none at 6.63 Å. Ce spins are opposed in all of the Ce–Ce pairs at 4.69 Å and in none at 6.63 Å. The spins form (111) layers 1.6 Å apart, two up and two down.", "This is the lowest state found from eight collinear starts. The list's distances and energies, per Ce or Am atom, are from rougher runs with fewer k-points, on the structure relaxed from parallel spins. With the two compared states relaxed and with the full k-points, this state lies 29 meV per Ce or Am atom below parallel spins. The list leaves out further states, from −9.9 up.", "Spin–orbit coupling, which is left out, splits the 5f bands of americium, and DFT can miss strong correlation in them, so the real states at the Fermi level may be quite different.", "Its bands and formation energy have no values with spin–orbit coupling, since the further runs for that didn't find the crystal's magnetic state again.", "The sizes of their spin moments in μB with the coupling, and in brackets without it, are: Ce 0.97 (0.96), Am 6.32 (6.56), net 0.01 (1.12) per formula unit."]}}